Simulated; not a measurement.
{"formula": "Tl3Pr2DyTe6", "space_group": "C2/m", "property": "effective masses", "method": {"name": "r²SCAN+rVV10 without spin–orbit coupling or phonons, as the bare bands' conductivity masses, averaged over each edge's carriers at 300 K", "program": "Our DFT code and BoltzTraP2 26.3.1", "known_error": "We have no test with 4f electrons in the core, and in our tests against HSE06 with spin–orbit coupling, r²SCAN's mean masses were 8% off for the electrons of 12 semiconductors and 13% off for the holes of nine, which were mostly too light."}, "notes": ["A carrier's mass is the harmonic mean over directions.", "The distance to the next band is the least at one k-point, among the states within 0.1 eV of the edge.", "Spin–orbit coupling on its heavy atoms can change the masses markedly.", "Real 4f levels, which are left out, can lie within the gap, and then take the place of a band edge.", "Coordinates of k are in the reciprocal axes of the conventional cell.", "The remaining notes are on the crystal's structure and ground state.", "Pr and Dy are calculated as trivalent, with their 4f electrons held in the core, so those moments and levels are left out. Their PAW files are pslibrary's, regenerated with an added f projector that was set by agreement with VASP.", "Without spin–orbit coupling, a narrow gap in r²SCAN+rVV10 of a compound of Sb, Te, Hg or Tl can be too wide as well as too narrow.", "With spin–orbit coupling a gap in r²SCAN+rVV10 is usually too narrow, so it needn't be nearer the real one than the gap without.", "The ground state's values with spin–orbit coupling are our DFT code's without it, plus the changes that VASP finds in r²SCAN, since our DFT code can't add it with our PAW files that hold 4f electrons in the core."], "caution": "The crystal's structure or ground state is in some doubt; see the notes after the results.", "structure": {"cell": {"a": 7.811, "b": 13.525, "c": 8.483, "beta": 107.87}, "sites": [["Tl", "2a", 0, 0, 0], ["Tl", "4g", 0, 0.3301, 0], ["Pr", "4h", 0, 0.1661, 0.5], ["Dy", "2d", 0, 0.5, 0.5], ["Te", "4i", 0.2513, 0, 0.7239], ["Te", "8j", 0.2353, 0.3382, 0.7208]], "relaxed_in": "r²SCAN+rVV10", "starting_structure": "a calculated one from the Alexandria database"}, "values": {"electron_mass_mₑ": 0.62, "electron_masses_by_direction_mₑ": {"along a": 0.4, "along b": 0.48, "normal to the ab plane": 3.4}, "electron_density_of_states_mass_mₑ": 2.2, "effective_density_of_conduction_states_at_300_K_per_cm3": 8.3e+19, "conduction_bottom_at": "zone-boundary point k = (0.5, 0.5, −0.5)", "distance_to_the_next_conduction_band_eV": 0.15, "hole_mass_mₑ": 0.23, "hole_masses_by_direction_mₑ": {"at 2° from the normal to the ab plane": 0.19, "across that direction": 0.25}, "hole_density_of_states_mass_mₑ": 0.22, "effective_density_of_valence_states_at_300_K_per_cm3": 2.5e+18, "valence_top_at": "zone-boundary point k = (0, 0, 0.5)", "distance_to_the_next_valence_band_eV": 0.89}, "ground_state": {"method": "r²SCAN+rVV10", "program": "our DFT code", "energy_above_hull_meV_per_atom": 3, "magnetic_order_without_4f_moments": "none"}, "notes_on_the_results": {"notes": ["The remaining notes are on the crystal's structure and ground state.", "The ground state's band edges weren't searched for again with spin–orbit coupling, so its gap with that may be too wide."]}, "run_times": {"this_property": ["Our DFT code, r²SCAN+rVV10 single point with band energies, 6 runs (12 atoms, 63 k-points): from 11 s (bands at 46 k-points) to 51 s (bands at 320 k-points) on 16 vCPUs (Intel Xeon), summing to 3.9 min.", "BoltzTraP2, band interpolation and Boltzmann transport (12 atoms, 4 bands, 739 irreducible k-points): 29 s on 4 vCPUs (AMD EPYC).", "Together these used 64 vCPU-minutes."]}}